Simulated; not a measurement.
{"formula": "CaPd2P2", "space_group": "I4/mmm", "property": "band gap", "method": {"name": "HSE06, without phonons or spin–orbit coupling", "program": "dft", "known_error": "In our tests HSE06 closed several narrow gaps, of up to 0.3 eV, and an optical one of 0.75 eV. A zero can also be false where the real crystal has a lower symmetry."}, "caution": "The crystal's structure or ground state is in some doubt; see the notes after the results.", "structure": {"cell": {"a": 4.143, "c": 9.705}, "sites": [["Ca", "2a", 0, 0, 0], ["Pd", "4d", 0, 0.5, 0.25], ["P", "4e", 0, 0, 0.3884]], "relaxed_in": "r²SCAN", "starting_structure": "a calculated one from the Materials Project"}, "values": {"band_gap_eV": 0.0}, "measured": ["Measured: band gap 0 eV (ThCr2Si2 type, a metal, no gap)."], "ground_state": {"method": "r²SCAN", "program": "dft", "energy_above_hull_meV_per_atom": 0, "band_gap_eV": 0.0, "magnetic_order": "none"}, "notes_on_the_results": {"notes": ["The remaining notes are on the crystal's structure and ground state.", "Learned potentials relaxed some other structures of this formula and put them higher, and DFT didn't calculate them, so one may still be lower."]}, "run_times": {"this_property": ["HSE06 single point with band energies (5 atoms, 243 k-points, bands at 5 k-points): 37 s on 16 vCPUs (Intel Xeon)."]}}